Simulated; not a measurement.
{"material": "amorphous SiO₂/largely crystalline HfO₂ with an oxide layer of 75% Ta and 25% Be", "family": "dipole layers between amorphous silica and largely crystalline hafnia", "design": {"dopant": "Ta", "codopant": "Be", "share": 25}, "added_cations_1e14_per_cm2": {"Be": 1.81, "Ta": 5.44}, "method": "Learned potentials made this structure. NEP89 quenched the two films, and PET-MAD relaxed them, and then, with every mass set to 25 u, melted the middle of the stack at 5000 K, held it at 3200 K for 4.5 ps, cooled it to 1400 K in 9 ps and then to 100 K, and relaxed it. r²SCAN at 500 eV (PAW, Γ point, dipole correction) then relaxed it for up to 12 steps, towards 0.12 eV/Å. Atoms tagged 0 stayed where the potentials put them, and those tagged 2 moved as one body. The undoped stacks' and crystalline oxides' values were calculated beforehand in the DFT code, with the same PAW files. A threshold shift is the vacuum step of a blank, which is the same stack with a layer of HfO₂, less this stack's.", "check_against_measurements": "This method missed its check: for six elements, differences between mean shifts were 0.32 V off, where 0.25 was allowed and predicting no change gives 0.44. That supports a large change's direction, and not its size. The other quantities are unchecked. No measured shift was compared for Be.", "limits": "There is no silicon channel, gate metal or fixed charge, and the layer was put at the interface by hand. The potentials have no explicit long-range electrostatics. PET-MAD's energies favour large dipoles more than r²SCAN's do, so it probably exaggerates differences between layers. The slab's free faces can set its gap. The melt's height is fixed by an assumed volume for each oxide, which the added thickness mostly repeats.", "note": "This is one small glass. Its step scatters from glass to glass by 0.6 to 1.2 V, depending on the layer, so only the mean of many is a prediction. A state's shares are as the DFT code divides it among the atoms, and another division would give other shares.", "zero_of_the_shifts": "The blank only adds HfO₂ to HfO₂, which should shift nothing, yet its vacuum step lies 0.26 ± 0.05 V from that of the stack with no layer, for an unknown cause. So the zero of these shifts is unsure by about that much, and those from the blank were mostly more negative than the measured ones. This layer's mean shift is negative from the blank and positive from the stack with no layer, so the calculation doesn't show which way it moves a threshold.", "threshold_shift_of_all_cells_V": {"mean": -0.051, "standard_error": 0.069, "cells": 128, "mean_from_the_stack_with_no_layer": 0.214}, "r2SCAN": {"vacuum_step_hafnia_less_silica_eV": -2.079, "slab_gap_eV": 3.517, "highest_filled_state_shares": {"O": 0.93, "Si": 0.04, "Hf": 0.0, "Ta": 0.01, "Be": 0.02}, "lowest_empty_state_shares": {"O": 0.37, "Si": 0.0, "Hf": 0.1, "Ta": 0.53, "Be": 0.0}, "threshold_shift_V": 0.25, "largest_force_left_eV_per_angstrom": 0.114, "dopants": {"Be": {"effective_coordination_number": 2.82, "oxygen_bond_angstrom": 1.577, "share_of_its_oxygens_on_Si": 0.5, "share_of_its_oxygens_on_Hf": 0.33}, "Ta": {"effective_coordination_number": 4.74, "oxygen_bond_angstrom": 1.915, "share_of_its_oxygens_on_Si": 0.23, "share_of_its_oxygens_on_Hf": 0.65}}, "Si_O_Si_bridges": 42, "oxygens_on_one_Si": 12, "O_O_bonds": 0}, "structure_from_the_learned_potentials": {"cell_angstrom": [10.5, 10.5, 29.0], "elements": "O O Si O O Si O O O O Si Si O Si O O Si Si Si O Si O O O Si Si O O O O Si Si O O O O Si O O O O O Si O Si Si O Si O O O O Si O O O O O O O O Si O Si Si Si O O Si O O O O O Hf O O O O O O Hf Hf Hf Hf O Hf Hf O O O O O O O Hf O Hf O O O O O O Hf O Hf Hf O O Hf O Hf O O O O O Hf Hf Hf O O Hf O O O Hf O O O Hf Hf O O Hf O O O O Hf Hf O O O O Ta O Ta O Be O O Ta O O O O Ta Ta O O Be O Ta O O O O", "tags": "1001110011011110011100101001010001101000000101000011000101100111111101012112212121111221111122222121122112221122212211111111222211122122121122221111111111111111111111111", "positions_angstrom": [[0.408, 6.191, 10.695], [4.109, 6.675, 7.264], [1.584, 4.051, 7.787], [4.812, 9.626, 16.713], [7.104, 4.81, 10.851], [1.39, 4.9, 10.808], [2.352, 7.379, 5.511], [8.678, 5.124, 7.404], [4.093, 1.421, 10.046], [8.756, 3.323, 9.489], [1.629, 8.667, 6.231], [10.37, 6.99, 12.03], [7.155, 9.529, 15.71], [1.45, 9.489, 9.116], [2.344, 8.662, 14.887], [1.655, 8.47, 7.857], [7.398, 9.168, 8.32], [2.403, 8.58, 13.264], [6.246, 10.292, 16.925], [4.695, 3.86, 10.568], [3.836, 0.393, 6.089], [2.869, 3.189, 7.319], [2.648, 5.417, 11.674], [0.127, 3.354, 7.623], [3.938, 6.198, 12.166], [7.943, 5.652, 6.04], [7.91, 9.407, 5.22], [0.109, 9.24, 9.925], [6.96, 10.434, 7.4], [1.056, 7.947, 12.638], [5.672, 6.67, 7.684], [6.789, 10.482, 5.779], [5.194, 10.15, 5.539], [1.61, 0.616, 8.752], [9.223, 6.931, 15.799], [5.534, 3.272, 6.445], [9.228, 9.423, 10.812], [0.074, 8.82, 5.743], [6.182, 8.06, 8.379], [6.534, 6.389, 6.352], [7.602, 4.289, 5.168], [2.514, 9.981, 5.837], [3.943, 3.288, 6.09], [2.988, 9.501, 9.766], [9.007, 8.393, 5.946], [3.95, 0.545, 13.308], [3.984, 0.674, 7.694], [2.973, 6.073, 6.258], [8.116, 2.613, 7.071], [3.692, 1.853, 5.335], [9.242, 0.202, 11.741], [1.799, 4.34, 9.371], [9.042, 3.619, 7.918], [3.614, 4.779, 5.435], [7.008, 1.477, 5.135], [4.989, 6.4, 10.956], [8.846, 6.849, 5.393], [4.643, 5.244, 13.331], [0.721, 3.722, 11.708], [8.65, 8.45, 7.544], [5.913, 5.393, 8.652], [3.23, 0.501, 9.093], [5.17, 10.197, 13.863], [7.81, 3.348, 10.804], [5.01, 2.32, 10.99], [5.664, 5.127, 10.226], [9.153, 7.967, 11.596], [6.63, 2.202, 10.802], [7.038, 2.917, 5.905], [7.942, 9.53, 9.785], [1.665, 5.462, 7.009], [4.496, 1.843, 12.462], [0.458, 6.059, 23.859], [1.351, 4.534, 18.129], [2.824, 4.19, 19.712], [8.098, 7.8, 21.85], [5.378, 0.805, 22.045], [6.596, 6.305, 15.273], [8.143, 2.548, 23.805], [3.914, 9.609, 20.21], [0.453, 2.559, 23.864], [3.241, 8.462, 16.634], [2.814, 7.89, 19.81], [0.051, 2.771, 18.16], [5.432, 6.182, 18.701], [0.451, 9.562, 23.865], [6.851, 4.3, 23.432], [8.089, 7.672, 19.702], [3.087, 1.263, 14.529], [4.208, 1.528, 17.999], [8.981, 4.184, 14.991], [6.775, 5.982, 20.201], [8.099, 4.298, 21.847], [8.143, 9.545, 23.81], [5.378, 4.305, 22.042], [1.6, 7.81, 23.436], [0.128, 0.807, 22.048], [3.142, 0.919, 19.537], [2.848, 7.816, 21.849], [4.039, 2.608, 20.294], [1.188, 9.141, 20.116], [8.098, 0.797, 21.852], [5.378, 7.808, 22.044], [9.298, 2.744, 20.043], [5.562, 2.893, 17.579], [0.126, 7.81, 22.049], [4.263, 2.555, 22.331], [6.849, 7.8, 23.435], [6.842, 2.54, 19.229], [4.001, 6.526, 15.946], [1.598, 0.81, 23.439], [8.148, 6.044, 23.805], [9.514, 2.554, 22.334], [4.315, 4.425, 18.342], [5.702, 2.553, 23.859], [2.894, 9.561, 23.81], [1.405, 3.817, 14.314], [9.725, 7.79, 18.452], [7.915, 4.318, 19.67], [8.102, 2.306, 15.288], [8.046, 5.372, 16.278], [1.491, 6.061, 20.129], [7.618, 0.891, 13.927], [8.222, 0.907, 19.572], [2.849, 4.308, 21.846], [2.899, 6.06, 23.8], [2.896, 2.563, 23.808], [9.516, 6.054, 22.333], [1.265, 2.168, 16.682], [6.981, 7.422, 18.1], [1.577, 7.483, 17.927], [9.512, 9.557, 22.336], [6.847, 0.8, 23.436], [4.002, 6.083, 20.246], [5.705, 6.053, 23.856], [4.266, 6.056, 22.328], [6.804, 4.751, 17.915], [0.128, 4.304, 22.048], [2.179, 9.959, 17.883], [10.138, 9.643, 16.622], [1.603, 4.307, 23.434], [4.261, 9.557, 22.335], [5.701, 9.553, 23.863], [2.849, 0.814, 21.853], [6.353, 1.342, 16.371], [9.8, 1.983, 14.04], [10.122, 3.799, 13.258], [4.152, 7.674, 18.319], [5.05, 5.262, 15.132], [8.876, 9.535, 20.169], [9.072, 0.518, 13.233], [8.63, 3.32, 12.178], [9.993, 5.767, 13.06], [0.392, 9.481, 18.466], [2.82, 10.054, 12.673], [9.347, 6.015, 20.151], [10.158, 0.716, 18.762], [7.034, 10.307, 18.346], [8.954, 8.77, 15.548], [0.347, 6.108, 18.686], [1.67, 2.392, 19.452], [4.0, 3.669, 15.87], [6.564, 10.391, 14.296], [8.878, 2.202, 17.108], [2.414, 2.744, 15.381], [3.632, 7.589, 12.871], [6.516, 3.78, 15.678], [9.376, 4.754, 18.03], [9.402, 9.478, 13.988]]}, "structure_after_r2SCAN": {"cell_angstrom": [10.5, 10.5, 29.0], "elements": "O O Si O O Si O O O O Si Si O Si O O Si Si Si O Si O O O Si Si O O O O Si Si O O O O Si O O O O O Si O Si Si O Si O O O O Si O O O O O O O O Si O Si Si Si O O Si O O O O O Hf O O O O O O Hf Hf Hf Hf O Hf Hf O O O O O O O Hf O Hf O O O O O O Hf O Hf Hf O O Hf O Hf O O O O O Hf Hf Hf O O Hf O O O Hf O O O Hf Hf O O Hf O O O O Hf Hf O O O O Ta O Ta O Be O O Ta O O O O Ta Ta O O Be O Ta O O O O", "tags": "1001110011011110011100101001010001101000000101000011000101100111111101012112212121111221111122222121122112221122212211111111222211122122121122221111111111111111111111111", "positions_angstrom": [[0.514, 6.312, 10.691], [4.109, 6.675, 7.264], [1.584, 4.051, 7.787], [4.837, 9.946, 16.785], [7.112, 4.849, 10.874], [1.461, 4.995, 10.79], [2.352, 7.379, 5.511], [8.678, 5.124, 7.404], [4.074, 1.475, 10.047], [8.755, 3.349, 9.49], [1.629, 8.667, 6.231], [10.426, 7.085, 12.019], [7.176, 9.756, 15.812], [1.45, 9.522, 9.096], [2.409, 8.789, 14.878], [1.655, 8.47, 7.857], [7.398, 9.168, 8.32], [2.422, 8.723, 13.254], [6.286, 10.578, 16.992], [4.698, 3.92, 10.582], [3.836, 0.393, 6.089], [2.869, 3.189, 7.319], [2.715, 5.482, 11.69], [0.127, 3.354, 7.623], [3.976, 6.342, 12.14], [7.943, 5.652, 6.04], [7.91, 9.407, 5.22], [0.113, 9.304, 9.924], [6.96, 10.434, 7.4], [1.062, 8.078, 12.667], [5.672, 6.67, 7.684], [6.789, 10.482, 5.779], [5.194, 10.15, 5.539], [1.612, 0.644, 8.723], [9.345, 7.104, 15.973], [5.534, 3.272, 6.445], [9.229, 9.473, 10.807], [0.074, 8.82, 5.743], [6.182, 8.06, 8.379], [6.534, 6.389, 6.352], [7.602, 4.289, 5.168], [2.514, 9.981, 5.837], [3.943, 3.288, 6.09], [2.975, 9.538, 9.774], [9.007, 8.393, 5.946], [3.965, 0.681, 13.359], [3.984, 0.674, 7.694], [2.973, 6.073, 6.258], [8.116, 2.613, 7.071], [3.692, 1.853, 5.335], [9.231, 0.24, 11.762], [1.833, 4.393, 9.362], [9.042, 3.619, 7.918], [3.614, 4.779, 5.435], [7.008, 1.477, 5.135], [5.028, 6.479, 10.928], [8.846, 6.849, 5.393], [4.716, 5.497, 13.365], [0.754, 3.816, 11.666], [8.65, 8.45, 7.544], [5.913, 5.393, 8.652], [3.226, 0.531, 9.092], [5.172, 10.319, 13.932], [7.814, 3.386, 10.801], [5.005, 2.377, 10.979], [5.68, 5.174, 10.23], [9.176, 8.017, 11.591], [6.626, 2.251, 10.799], [7.038, 2.917, 5.905], [7.941, 9.554, 9.784], [1.665, 5.462, 7.009], [4.516, 1.938, 12.469], [0.462, 6.432, 23.903], [1.39, 4.892, 18.219], [2.87, 4.553, 19.744], [8.102, 8.173, 21.894], [5.382, 1.178, 22.089], [6.764, 6.531, 15.265], [8.146, 2.921, 23.849], [3.921, 9.97, 20.249], [0.456, 2.932, 23.908], [3.292, 8.76, 16.646], [2.802, 8.264, 19.854], [0.1, 3.119, 18.194], [5.446, 6.547, 18.717], [0.455, 9.935, 23.909], [6.854, 4.672, 23.476], [8.087, 8.067, 19.755], [3.156, 1.438, 14.596], [4.235, 1.887, 18.017], [9.007, 4.334, 14.898], [6.785, 6.324, 20.224], [8.102, 4.67, 21.891], [8.146, 9.918, 23.855], [5.381, 4.678, 22.086], [1.604, 8.183, 23.48], [0.131, 1.18, 22.092], [3.174, 1.287, 19.563], [2.852, 8.189, 21.893], [4.057, 2.965, 20.335], [1.185, 9.528, 20.107], [8.102, 1.17, 21.896], [5.381, 8.181, 22.088], [9.32, 3.096, 20.089], [5.62, 3.219, 17.598], [0.129, 8.182, 22.093], [4.266, 2.928, 22.375], [6.852, 8.173, 23.479], [6.879, 2.917, 19.25], [4.199, 6.837, 16.04], [1.602, 1.182, 23.483], [8.151, 6.417, 23.849], [9.517, 2.927, 22.378], [4.375, 4.743, 18.392], [5.705, 2.926, 23.903], [2.897, 9.934, 23.854], [1.448, 3.921, 14.27], [9.73, 8.181, 18.527], [7.94, 4.688, 19.696], [8.142, 2.473, 15.274], [8.173, 5.509, 16.255], [1.481, 6.477, 20.17], [7.625, 1.02, 13.952], [8.25, 1.266, 19.627], [2.853, 4.681, 21.89], [2.902, 6.433, 23.844], [2.9, 2.936, 23.852], [9.519, 6.427, 22.377], [1.346, 2.513, 16.747], [6.897, 7.912, 18.226], [1.56, 7.838, 17.916], [9.515, 9.93, 22.381], [6.851, 1.173, 23.48], [4.015, 6.433, 20.279], [5.709, 6.426, 23.9], [4.269, 6.429, 22.372], [6.854, 5.143, 17.908], [0.131, 4.677, 22.092], [2.224, 10.286, 17.859], [10.145, 9.929, 16.593], [1.607, 4.68, 23.478], [4.265, 9.93, 22.379], [5.704, 9.926, 23.907], [2.852, 1.187, 21.897], [6.405, 1.612, 16.4], [9.833, 2.081, 14.054], [10.169, 3.885, 13.211], [4.103, 7.998, 18.361], [5.166, 5.548, 15.154], [8.861, 9.917, 20.254], [9.047, 0.618, 13.236], [8.664, 3.357, 12.164], [10.051, 5.85, 13.031], [0.438, 9.848, 18.422], [2.817, 10.22, 12.711], [9.355, 6.374, 20.172], [10.158, 1.061, 18.756], [7.055, 10.679, 18.419], [8.95, 8.926, 15.64], [0.351, 6.479, 18.717], [1.699, 2.732, 19.497], [4.038, 3.984, 15.862], [6.569, 10.534, 14.355], [8.925, 2.593, 17.098], [2.499, 2.964, 15.397], [3.638, 7.758, 12.775], [6.564, 4.023, 15.711], [9.426, 5.063, 18.074], [9.341, 9.53, 14.035]]}, "run_times": ["melt and quench of 2 cells with the learned potential PET-MAD, 64 runs (169 atoms): 2,091 to 5,476 s each on 4 vCPUs (AMD EPYC, Intel Xeon).", "r²SCAN relaxation, 128 runs (169 atoms): 141 to 1,250 s each on 16 vCPUs (AMD EPYC, Intel Xeon).", "HSE06 single point, 4 runs (169 atoms): 439 to 1,078 s each on 16 vCPUs (AMD EPYC, Intel Xeon)."]}